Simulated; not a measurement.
{"material": "InSb/Hg₀.₃₇₅Mg₀.₆₂₅S₀.₀₆₂₅Te₀.₉₃₇₅ on InSb(110)", "family": "junctions between semiconductors of different families", "design": {"substrate": "InSb", "face": "110", "first": "InSb", "second": "Hg0.375Mg0.625S0.0625Te0.9375"}, "junction": "InSb/Hg₀.₃₇₅Mg₀.₆₂₅S₀.₀₆₂₅Te₀.₉₃₇₅ on InSb(110)", "substrate": "InSb", "face": "110", "method": "VASP. Each layer is strained to the substrate's lattice and relaxed in r²SCAN+rVV10. Its band edges are HSE06's, plus the shift that spin–orbit coupling gives the valence edge in r²SCAN. A superlattice of the two, relaxed in r²SCAN, lines them up. An alloy's conduction edge is the centre of its lowest unfolded valley. Its valence edge comes from the centre of its cell's three top levels, split again by the standard three-band formula, with its parents' calculated splitting under this strain and the cell's own strength of spin–orbit coupling.", "check_against_measurements": {"summary": "Against 14 measured junctions between families, the barrier for holes missed by 0.38 eV on average and by up to 0.75. Ten have germanium or its tin alloy as one side, six of them from one laboratory, and all ten steps came out too large in size. Only two join a III–V to a II–VI, and both came out about 0.2 eV too small. The other two, with silicon and copper chloride, came out 0.6 eV too small, and silicon-rich layers were left out of these rules after that was seen. Ten were measured on (001), where the offset depends on the interface's make-up, and all were calculated on (110). Barriers for electrons missed by 0.34 on average, their changes were no better than predicting none, and the gaps weren't scored.", "properties": {"barrier for holes": {"bar": "missed, with values 0.38 eV off on average against a bar of 0.34, though its error in a change is 0.17 where predicting no change has 0.49", "least_change_taken_as_resolved": "0.65 eV"}}, "failed": {"barrier for electrons": "an error in a change of 0.34 eV, against a bar of 0.17 and 0.33 for predicting no change"}}, "limits": "The atoms are at rest and the interfaces abrupt. Each layer is taken as coherent and uniform, whether or not it could be grown so. This method's gaps are mostly too small, by up to about 0.3 eV in cubic III–V compounds, 0.5 in cubic II–VI ones and 0.9 in ZnO, so it can close a narrow gap that is really open. Real interfaces between families mix and dope each other, which is left out. Against the centre of the top levels in cells of 256 atoms, in r²SCAN without spin–orbit coupling, an alloy's valence edge was mostly within 0.04 eV, but up to 0.12 too low in alloys of very unlike anions, whose highest, partly localised level lay up to 0.18 above it. The small cell also mixes the valleys, so the conduction edge can lie 0.3 eV above the cell's lowest level, and is then uncertain by about 0.1.", "definition": "A barrier is the step in energy that a carrier meets in passing from the first layer into the second, as the mean of the superlattice's two interfaces. For electrons it is the second layer's conduction edge less the first's, and for holes the first layer's valence edge less the second's.", "barriers_eV": {"HSE06": {"electrons": 0.347, "holes": 0.863}, "HSE06 with spin–orbit coupling": {"electrons": 0.347, "holes": 0.904}}, "alignment_as_calculated": "of type I, with both carriers in the first layer, though its smaller barrier is near enough to zero for the method's error to change the type", "first_layer": {"material": "InSb", "cell": "four atoms", "unstrained_a_by_Vegards_law_A": 6.527, "mean_strain_in_plane_percent": 0.0, "strain_along_growth_axis_percent": 0.0, "mean_tensile_stress_in_plane_GPa": 0.0, "mean_bond_lengths_A": {"In–Sb": 2.826}, "band_gap_eV": {"HSE06": 0.308, "HSE06 with spin–orbit coupling": 0.077}, "HSE06_valleys_above_conduction_edge_eV": {"Γ": [-0.0], "L": [0.74, 0.74, 0.74, 0.74], "Δ": [1.42, 1.42, 1.42], "X": [1.55, 1.55, 1.55]}, "r2SCAN_splitting_of_top_two_valence_bands_eV": 0.0, "structure_before_relaxing": {"cell_A": [[4.615, 0.0, 0.0], [0.0, 6.527, 0.0], [0.0, 0.0, 4.615]], "symbols": ["In", "Sb", "In", "Sb"], "positions_A": [[0.0, 0.0, 1.154], [0.0, 1.632, 3.461], [2.308, 3.264, 3.461], [2.308, 4.895, 1.154]]}, "structure_after_relaxing": {"cell_A": [[4.615, 0.0, 0.0], [0.0, 6.527, 0.0], [0.0, 0.0, 4.615]], "symbols": ["In", "Sb", "In", "Sb"], "positions_A": [[0.0, 0.0, 1.154], [0.0, 1.632, 3.461], [2.308, 3.264, 3.461], [2.308, 4.895, 1.154]]}}, "second_layer": {"material": "Hg0.375Mg0.625S0.0625Te0.9375", "cell": "one special quasirandom structure of 32 atoms", "unstrained_a_by_Vegards_law_A": 6.438, "mean_strain_in_plane_percent": 1.38, "strain_along_growth_axis_percent": -1.43, "mean_tensile_stress_in_plane_GPa": 0.9, "mean_bond_lengths_A": {"Hg–S": 2.806, "Hg–Te": 2.841, "Mg–S": 2.497, "Mg–Te": 2.805}, "band_gap_eV": {"HSE06": 1.518, "HSE06 with spin–orbit coupling": 1.328}, "HSE06_valleys_above_conduction_edge_eV": {"Γ": [0.0], "L": [0.85, 1.03, 0.98, 0.96], "X": [1.43, 1.44, 1.51], "Δ": [1.54, 1.53, 1.56]}, "splitting_of_top_two_valence_bands_from_its_parents_under_this_strain_eV": 0.087, "small_cells_own_highest_level_above_the_valence_edge_eV": 0.022, "structure_before_relaxing": {"cell_A": [[9.231, 0.0, 0.0], [0.0, 13.054, 0.0], [0.0, 0.0, 9.03]], "symbols": ["Hg", "Te", "Hg", "Te", "Hg", "Te", "Mg", "Te", "Hg", "Te", "Mg", "Te", "Mg", "Te", "Mg", "Te", "Hg", "Te", "Hg", "Te", "Mg", "Te", "Mg", "S", "Mg", "Te", "Mg", "Te", "Mg", "Te", "Mg", "Te"], "positions_A": [[0.0, 0.0, 1.129], [0.0, 1.632, 3.386], [2.308, 3.264, 3.386], [2.308, 4.895, 1.129], [0.0, 0.0, 5.644], [0.0, 1.632, 7.901], [2.308, 3.264, 7.901], [2.308, 4.895, 5.644], [0.0, 6.527, 1.129], [0.0, 8.159, 3.386], [2.308, 9.79, 3.386], [2.308, 11.422, 1.129], [0.0, 6.527, 5.644], [0.0, 8.159, 7.901], [2.308, 9.79, 7.901], [2.308, 11.422, 5.644], [4.615, 0.0, 1.129], [4.615, 1.632, 3.386], [6.923, 3.264, 3.386], [6.923, 4.895, 1.129], [4.615, 0.0, 5.644], [4.615, 1.632, 7.901], [6.923, 3.264, 7.901], [6.923, 4.895, 5.644], [4.615, 6.527, 1.129], [4.615, 8.159, 3.386], [6.923, 9.79, 3.386], [6.923, 11.422, 1.129], [4.615, 6.527, 5.644], [4.615, 8.159, 7.901], [6.923, 9.79, 7.901], [6.923, 11.422, 5.644]]}, "structure_after_relaxing": {"cell_A": [[9.231, 0.0, 0.0], [0.0, 13.054, 0.0], [0.0, 0.0, 8.975]], "symbols": ["Hg", "Te", "Hg", "Te", "Hg", "Te", "Mg", "Te", "Hg", "Te", "Mg", "Te", "Mg", "Te", "Mg", "Te", "Hg", "Te", "Hg", "Te", "Mg", "Te", "Mg", "S", "Mg", "Te", "Mg", "Te", "Mg", "Te", "Mg", "Te"], "positions_A": [[-0.018, 0.009, 1.12], [0.012, 1.681, 3.414], [2.307, 3.351, 3.421], [2.332, 4.938, 1.086], [0.003, -0.047, 5.672], [-0.046, 1.76, 7.848], [2.309, 3.254, 7.838], [2.308, 5.024, 5.687], [-0.0, 6.573, 1.106], [-0.018, 8.148, 3.458], [2.312, 9.737, 3.395], [2.302, 11.378, 1.107], [-0.241, 6.312, 5.586], [-0.025, 8.147, 7.726], [2.32, 9.689, 7.824], [2.351, 11.409, 5.625], [4.627, 0.01, 1.109], [4.6, 1.663, 3.425], [6.919, 3.276, 3.374], [6.904, 4.925, 1.072], [4.616, -0.004, 5.66], [4.659, 1.746, 7.813], [6.92, 3.435, 7.632], [6.913, 4.934, 5.639], [4.626, 6.538, 1.148], [4.634, 8.122, 3.432], [6.919, 9.743, 3.381], [6.923, 11.382, 1.12], [4.849, 6.351, 5.619], [4.649, 8.11, 7.82], [6.921, 9.745, 7.835], [6.88, 11.417, 5.61]]}}, "superlattice_before_relaxing": {"cell_A": [[9.231, 0.0, 0.0], [0.0, 13.054, 0.0], [0.0, 0.0, 36.411]], "symbols": ["In", "Sb", "In", "Sb", "In", "Sb", "In", "Sb", "In", "Sb", "In", "Sb", "In", "Sb", "In", "Sb", "In", "Sb", "In", "Sb", "In", "Sb", "In", "Sb", "In", "Sb", "In", "Sb", "In", "Sb", "In", "Sb", "In", "Sb", "In", "Sb", "In", "Sb", "In", "Sb", "In", "Sb", "In", "Sb", "In", "Sb", "In", "Sb", "In", "Sb", "In", "Sb", "In", "Sb", "In", "Sb", "In", "Sb", "In", "Sb", "In", "Sb", "In", "Sb", "Hg", "Te", "Hg", "Te", "Hg", "Te", "Mg", "Te", "Hg", "Te", "Mg", "Te", "Mg", "Te", "Mg", "Te", "Hg", "Te", "Hg", "Te", "Mg", "Te", "Mg", "S", "Mg", "Te", "Mg", "Te", "Mg", "Te", "Mg", "Te", "Hg", "Te", "Hg", "Te", "Hg", "Te", "Mg", "Te", "Hg", "Te", "Mg", "Te", "Mg", "Te", "Mg", "Te", "Hg", "Te", "Hg", "Te", "Mg", "Te", "Mg", "S", "Mg", "Te", "Mg", "Te", "Mg", "Te", "Mg", "Te"], "positions_A": [[0.0, 0.0, 1.154], [0.0, 1.632, 3.461], [2.308, 3.264, 3.461], [2.308, 4.895, 1.154], [0.0, 0.0, 5.769], [0.0, 1.632, 8.077], [2.308, 3.264, 8.077], [2.308, 4.895, 5.769], [0.0, 0.0, 10.384], [0.0, 1.632, 12.692], [2.308, 3.264, 12.692], [2.308, 4.895, 10.384], [0.0, 0.0, 15.0], [0.0, 1.632, 17.307], [2.308, 3.264, 17.307], [2.308, 4.895, 15.0], [0.0, 6.527, 1.154], [0.0, 8.159, 3.461], [2.308, 9.79, 3.461], [2.308, 11.422, 1.154], [0.0, 6.527, 5.769], [0.0, 8.159, 8.077], [2.308, 9.79, 8.077], [2.308, 11.422, 5.769], [0.0, 6.527, 10.384], [0.0, 8.159, 12.692], [2.308, 9.79, 12.692], [2.308, 11.422, 10.384], [0.0, 6.527, 15.0], [0.0, 8.159, 17.307], [2.308, 9.79, 17.307], [2.308, 11.422, 15.0], [4.615, 0.0, 1.154], [4.615, 1.632, 3.461], [6.923, 3.264, 3.461], [6.923, 4.895, 1.154], [4.615, 0.0, 5.769], [4.615, 1.632, 8.077], [6.923, 3.264, 8.077], [6.923, 4.895, 5.769], [4.615, 0.0, 10.384], [4.615, 1.632, 12.692], [6.923, 3.264, 12.692], [6.923, 4.895, 10.384], [4.615, 0.0, 15.0], [4.615, 1.632, 17.307], [6.923, 3.264, 17.307], [6.923, 4.895, 15.0], [4.615, 6.527, 1.154], [4.615, 8.159, 3.461], [6.923, 9.79, 3.461], [6.923, 11.422, 1.154], [4.615, 6.527, 5.769], [4.615, 8.159, 8.077], [6.923, 9.79, 8.077], [6.923, 11.422, 5.769], [4.615, 6.527, 10.384], [4.615, 8.159, 12.692], [6.923, 9.79, 12.692], [6.923, 11.422, 10.384], [4.615, 6.527, 15.0], [4.615, 8.159, 17.307], [6.923, 9.79, 17.307], [6.923, 11.422, 15.0], [9.213, 0.009, 19.581], [0.012, 1.681, 21.875], [2.307, 3.351, 21.882], [2.332, 4.938, 19.547], [0.003, 13.007, 24.133], [9.185, 1.76, 26.309], [2.309, 3.254, 26.299], [2.308, 5.024, 24.148], [9.23, 6.573, 19.567], [9.213, 8.148, 21.919], [2.312, 9.737, 21.856], [2.302, 11.378, 19.568], [8.99, 6.312, 24.047], [9.205, 8.147, 26.188], [2.32, 9.689, 26.285], [2.351, 11.409, 24.086], [4.627, 0.01, 19.57], [4.6, 1.663, 21.886], [6.919, 3.276, 21.835], [6.904, 4.925, 19.533], [4.616, 13.05, 24.122], [4.659, 1.746, 26.274], [6.92, 3.435, 26.094], [6.913, 4.934, 24.1], [4.626, 6.538, 19.609], [4.634, 8.122, 21.893], [6.919, 9.743, 21.843], [6.923, 11.382, 19.581], [4.849, 6.351, 24.08], [4.649, 8.11, 26.281], [6.921, 9.745, 26.296], [6.88, 11.417, 24.071], [9.213, 0.009, 28.556], [0.012, 1.681, 30.85], [2.307, 3.351, 30.857], [2.332, 4.938, 28.522], [0.003, 13.007, 33.108], [9.185, 1.76, 35.284], [2.309, 3.254, 35.274], [2.308, 5.024, 33.123], [9.23, 6.573, 28.542], [9.213, 8.148, 30.894], [2.312, 9.737, 30.831], [2.302, 11.378, 28.543], [8.99, 6.312, 33.022], [9.205, 8.147, 35.163], [2.32, 9.689, 35.26], [2.351, 11.409, 33.061], [4.627, 0.01, 28.545], [4.6, 1.663, 30.861], [6.919, 3.276, 30.81], [6.904, 4.925, 28.508], [4.616, 13.05, 33.096], [4.659, 1.746, 35.249], [6.92, 3.435, 35.069], [6.913, 4.934, 33.075], [4.626, 6.538, 28.584], [4.634, 8.122, 30.868], [6.919, 9.743, 30.818], [6.923, 11.382, 28.556], [4.849, 6.351, 33.055], [4.649, 8.11, 35.256], [6.921, 9.745, 35.271], [6.88, 11.417, 33.046]]}, "superlattice_after_relaxing": {"cell_A": [[9.231, 0.0, 0.0], [0.0, 13.054, 0.0], [0.0, 0.0, 36.411]], "symbols": ["In", "Sb", "In", "Sb", "In", "Sb", "In", "Sb", "In", "Sb", "In", "Sb", "In", "Sb", "In", "Sb", "In", "Sb", "In", "Sb", "In", "Sb", "In", "Sb", "In", "Sb", "In", "Sb", "In", "Sb", "In", "Sb", "In", "Sb", "In", "Sb", "In", "Sb", "In", "Sb", "In", "Sb", "In", "Sb", "In", "Sb", "In", "Sb", "In", "Sb", "In", "Sb", "In", "Sb", "In", "Sb", "In", "Sb", "In", "Sb", "In", "Sb", "In", "Sb", "Hg", "Te", "Hg", "Te", "Hg", "Te", "Mg", "Te", "Hg", "Te", "Mg", "Te", "Mg", "Te", "Mg", "Te", "Hg", "Te", "Hg", "Te", "Mg", "Te", "Mg", "S", "Mg", "Te", "Mg", "Te", "Mg", "Te", "Mg", "Te", "Hg", "Te", "Hg", "Te", "Hg", "Te", "Mg", "Te", "Hg", "Te", "Mg", "Te", "Mg", "Te", "Mg", "Te", "Hg", "Te", "Hg", "Te", "Mg", "Te", "Mg", "S", "Mg", "Te", "Mg", "Te", "Mg", "Te", "Mg", "Te"], "positions_A": [[-0.005, -0.008, 1.253], [0.007, 1.735, 3.463], [2.307, 3.386, 3.433], [2.307, 4.909, 1.079], [0.0, 0.09, 5.758], [-0.001, 1.732, 8.059], [2.308, 3.361, 8.063], [2.308, 4.991, 5.759], [-0.001, 0.096, 10.36], [-0.0, 1.728, 12.669], [2.307, 3.362, 12.679], [2.306, 4.992, 10.373], [-0.001, 0.098, 14.973], [0.003, 1.707, 17.286], [2.311, 3.316, 17.24], [2.32, 5.006, 14.982], [-0.011, 6.497, 1.273], [0.004, 8.282, 3.449], [2.308, 9.936, 3.395], [2.305, 11.439, 1.011], [-0.002, 6.623, 5.737], [-0.002, 8.25, 8.05], [2.309, 9.879, 8.057], [2.308, 11.511, 5.748], [-0.002, 6.624, 10.355], [-0.001, 8.254, 12.663], [2.309, 9.889, 12.688], [2.307, 11.514, 10.371], [-0.001, 6.617, 14.965], [0.002, 8.286, 17.231], [2.365, 9.831, 17.257], [2.315, 11.528, 15.002], [4.62, -0.01, 1.24], [4.608, 1.734, 3.451], [6.923, 3.362, 3.375], [6.925, 4.892, 1.011], [4.615, 0.092, 5.749], [4.616, 1.731, 8.053], [6.922, 3.368, 8.038], [6.922, 4.981, 5.712], [4.616, 0.094, 10.354], [4.616, 1.734, 12.656], [6.924, 3.365, 12.687], [6.924, 4.988, 10.367], [4.617, 0.113, 14.961], [4.611, 1.694, 17.297], [6.918, 3.309, 17.277], [6.909, 5.001, 15.007], [4.627, 6.493, 1.28], [4.611, 8.282, 3.454], [6.923, 9.917, 3.43], [6.924, 11.439, 1.067], [4.617, 6.625, 5.744], [4.617, 8.247, 8.063], [6.922, 9.882, 8.066], [6.922, 11.514, 5.763], [4.617, 6.62, 10.371], [4.616, 8.253, 12.68], [6.922, 9.888, 12.683], [6.924, 11.516, 10.374], [4.615, 6.67, 15.018], [4.614, 8.152, 17.405], [6.864, 9.82, 17.233], [6.916, 11.527, 14.991], [9.233, 0.025, 19.441], [0.001, 1.569, 21.883], [2.301, 3.213, 21.932], [2.291, 4.892, 19.61], [0.003, 12.914, 24.145], [9.184, 1.666, 26.331], [2.312, 3.148, 26.31], [2.309, 4.929, 24.174], [9.239, 6.692, 19.433], [9.202, 8.022, 21.973], [2.306, 9.571, 21.906], [2.306, 11.33, 19.691], [8.997, 6.221, 24.117], [9.206, 8.079, 26.23], [2.32, 9.622, 26.298], [2.356, 11.311, 24.091], [4.609, 0.034, 19.473], [4.61, 1.565, 21.924], [6.922, 3.174, 21.936], [6.943, 4.903, 19.661], [4.618, 12.948, 24.146], [4.659, 1.645, 26.299], [6.915, 3.34, 26.125], [6.916, 4.859, 24.173], [4.612, 6.456, 19.642], [4.647, 8.004, 21.945], [6.927, 9.629, 21.85], [6.922, 11.352, 19.639], [4.846, 6.248, 24.139], [4.642, 8.037, 26.309], [6.913, 9.668, 26.312], [6.878, 11.316, 24.074], [9.219, -0.077, 28.582], [0.013, 1.595, 30.879], [2.313, 3.27, 30.846], [2.34, 4.855, 28.519], [0.001, 12.903, 33.127], [9.18, 1.685, 35.305], [2.317, 3.184, 35.275], [2.309, 4.936, 33.122], [9.232, 6.492, 28.574], [9.208, 8.057, 30.937], [2.314, 9.619, 30.827], [2.303, 11.281, 28.563], [8.998, 6.231, 33.065], [9.203, 8.045, 35.239], [2.306, 9.626, 35.261], [2.353, 11.308, 33.039], [4.622, -0.081, 28.576], [4.603, 1.571, 30.894], [6.92, 3.19, 30.796], [6.896, 4.85, 28.515], [4.619, 12.937, 33.109], [4.665, 1.657, 35.259], [6.912, 3.386, 35.027], [6.918, 4.862, 33.046], [4.622, 6.468, 28.6], [4.64, 8.029, 30.893], [6.917, 9.655, 30.81], [6.925, 11.294, 28.567], [4.846, 6.246, 33.064], [4.643, 8.045, 35.246], [6.924, 9.678, 35.308], [6.879, 11.308, 33.048]]}, "run_times": ["r²SCAN+rVV10 relaxation of a strained layer in VASP, 2 runs (4 to 32 atoms): 134 to 7,285 s each on 16 vCPUs (AMD EPYC).", "r²SCAN and HSE06 levels of a strained layer in VASP, 2 runs (4 to 32 atoms): 279 to 2,343 s each on 16 vCPUs (AMD EPYC, Intel Xeon).", "r²SCAN levels of a strained layer, without and with spin–orbit coupling, in VASP, 2 runs (4 to 32 atoms): 91 to 1,266 s each on 16 vCPUs (AMD EPYC).", "r²SCAN relaxation of the superlattice in VASP (128 atoms): 3,341 s on 60 vCPUs (Intel Xeon)."]}